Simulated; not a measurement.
{"material": "amorphous LaAlO₃", "defect": "Zn in place of Al", "method": "These results are calculated by density functional theory, in the hybrid HSE06 unless a key names another functional. The film is modelled by 6 periodic cells, with no surface, which were chosen from 8 for a low energy and a wide gap. First the learned potential PET-MAD-S 1.6 quenched them from the melt at about 60 K/ps, with springs to keep hot anions from pairing. r²SCAN then aged each by keeping whichever of over 100 local disturbances lowered it, and r²SCAN+rVV10 relaxed it to zero stress. Plain r²SCAN then relaxed its atoms once more. Each site is a random Al atom of a cell. The film only relaxes about the defect, and isn't melted or annealed with it, so an impurity that was there during growth may be bonded otherwise. Our plane-wave PAW DFT code relaxed each charge at fixed volume and spin, first in r²SCAN (500 eV) from distorted starts and from the neighbouring charges' structures, and then in HSE06 (450 eV) from the best of those, at the k-point (¼, ¼, ¼), with Γ too for the band edges. Spin–orbit coupling and zero-point motion are left out. Charged cells have Kumagai and Oba's correction, and vertical levels that of Gake et al., both in our own code, with the film's dielectric constants from perturbation theory in r²SCAN, at Γ in one to three of its cells.", "known_error": "In our tests, mostly on vacancies, H and main-group guests in oxides and nitrides, a site's thermodynamic level in HSE06 moved by 0.05 eV in VASP at the same structures (root mean square), by 0.2 in a cell four times as large, and by 0.2 with 60% more starts, which moved a mean of six sites by 0.1. Most hardly moved, and a few by 1 eV or more. Those starts moved HSE06's vertical levels by 0.4 eV, and formation energies in both HSE06 and r²SCAN by 0.2, apart from two sites in Si₃N₄. Where we compared them, HSE06's gaps of such cells lay from about 1.5 eV under measured ones (SiO₂ and AlN) to about 1 over (Nb₂O₅), so whether a level near an edge is in a real film's gap isn't settled.", "check_against_measurements": "In HSE06, eleven vertical levels in amorphous oxides were 0.9 eV from measured absorption, photoemission and detrapping energies (root mean square), which misses our bar of 0.6, though an absorption also has the attraction that these leave out. The error in a change was 1.2 eV, against 2.1 for predicting none. HSE06's thermodynamic levels in two silicate glasses failed against redox potentials in melts: under 80% of pairs were in order, and changes were worse than predicting none. A melt compensates each charge and these cells don't, and the errors follow the defect's charge, by about 1 eV for each unit.", "definitions": "A level is the Fermi level at which two relaxed charges are equal in energy, whatever barrier lies between them. A vertical level keeps the atoms of its first charge, and has no attraction between electron and hole. Each method's edges are its own highest filled and lowest empty levels of the same cell with nothing added. They can be tail states, and they and the film's own traps can lie on the miscoordinated atoms that a fast quench leaves. U is the level at which a charge gains an electron less that at which it loses one. It is given only at sites where every carrier is on or beside the defect, and the spin on the Zn changes in both steps with no bond between anions made or broken, so its mean needn't be the difference of the mean levels. A carrier counts as spread if under about half of it lies in a sphere of 15 atoms' volume. So small a cell can't hold a shallow, hydrogen-like state. A state with no unpaired electron is spin-restricted. Each method has its own state of each charge, which is the lowest that it found, except that one with a spread carrier has to be 0.7 eV lower to count, and one with a carrier trapped elsewhere 0.5 eV. Charges that weren't tried can be lower, as the film itself can trap further carriers. A bond is any contact within 0.45 Å of the covalent radii's sum that no third atom bridges at over 80°. Formation energies have the Fermi level at the method's own valence edge, and exchange atoms with hcp Zn and fcc Al. They leave out what the glass itself gained, where undoing the defect shows a gain. If the Zn held all the change, its formal valence would be the charge plus 3. An atom's spin or share is that in its Voronoi cell.", "charges_tried": ["0", "−1"], "site": "2 of 6", "place_angstrom": [11.21, 4.38, 7.81], "bonds_of_the_Al_that_was_there_in_r2scan": "O at 1.72, O at 1.74, O at 1.75, O at 1.77 Å", "the_host_cells_atoms_by_number_of_bonds_in_r2scan": {"Al": {"4": 21}, "La": {"6": 4, "7": 9, "8": 5, "9": 3}, "O": {"3": 17, "4": 43, "5": 3}}, "structure_before_relaxing_made_from_the_r2scan_host": {"lattice_angstrom": [[11.411, -0.065, 0.473], [-0.072, 11.292, -0.058], [0.481, -0.054, 11.593]], "positions_angstrom": {"Al1": [11.92, 5.52, 1.99], "Al2": [7.65, 8.76, 8.84], "Al3": [3.62, 9.73, 10.02], "Al4": [2.26, 4.85, 5.57], "Al5": [9.8, 1.09, 1.59], "Al6": [4.79, 3.87, 7.69], "Al7": [2.15, 7.43, 3.64], "Al8": [1.24, 0.4, 2.74], "Al9": [10.94, 6.61, 10.83], "Al10": [7.54, 11.59, 9.66], "Al11": [1.24, 2.41, 1.08], "Al12": [5.51, 10.56, 7.52], "Al13": [8.91, 5.59, 6.35], "Al14": [5.72, 2.47, 2.83], "Al15": [5.04, 7.95, 3.65], "Al16": [11.03, 9.11, 3.89], "Al17": [5.98, 10.92, 4.45], "Al18": [9.51, 6.64, 3.52], "Al19": [9.07, 0.08, 4.43], "Al20": [2.03, 7.95, 8.75], "La21": [8.03, 2.12, 7.08], "La22": [11.22, 7.58, 7.05], "La23": [10.89, 3.4, 4.6], "La24": [10.33, 2.48, 10.2], "La25": [11.61, 0.79, 6.89], "La26": [2.59, 9.81, 5.88], "La27": [4.68, 11.22, 0.88], "La28": [6.4, 4.93, 4.74], "La29": [2.49, 4.85, 9.91], "La30": [4.94, 7.1, 7.62], "La31": [2.52, 1.21, 9.29], "La32": [8.25, 9.52, 1.08], "La33": [7.91, 5.55, 9.33], "La34": [8.18, 4.66, 1.39], "La35": [7.71, 8.44, 5.52], "La36": [4.89, 7.22, 0.02], "La37": [5.85, 3.12, 10.69], "La38": [0.9, 8.65, 0.45], "La39": [3.65, 1.87, 5.25], "La40": [10.57, 10.08, 9.61], "La41": [3.56, 4.71, 2.23], "O42": [9.11, 0.75, 8.87], "O43": [8.82, 0.12, 2.7], "O44": [9.65, 6.81, 5.29], "O45": [10.56, 2.89, 7.22], "O46": [4.68, 3.48, 3.88], "O47": [9.83, 9.89, 4.88], "O48": [9.22, 5.48, -0.69], "O49": [0.68, 5.33, 6.11], "O50": [7.92, 3.22, 9.22], "O51": [4.08, 0.08, 10.56], "O52": [10.43, 5.29, 2.9], "O53": [11.34, 1.49, 2.53], "O54": [7.36, 6.26, 6.75], "O55": [5.52, 7.23, 5.2], "O56": [8.68, 4.12, 5.49], "O57": [3.75, 9.01, 11.64], "O58": [9.81, 11.26, 0.18], "O59": [1.78, 3.25, 4.93], "O60": [10.53, 8.25, 11.41], "O61": [6.6, 7.56, 9.55], "O62": [9.93, 1.41, 5.13], "O63": [9.84, 5.5, 7.81], "O64": [6.07, 9.25, 0.84], "O65": [1.69, 0.32, 4.42], "O66": [11.75, 6.11, 0.35], "O67": [5.41, 0.83, 3.42], "O68": [0.8, 8.3, 4.4], "O69": [10.1, 8.11, 2.78], "O70": [1.58, 6.9, 2.04], "O71": [3.97, 3.02, 9.0], "O72": [4.21, 9.69, 8.34], "O73": [3.37, 7.13, 9.54], "O74": [4.88, 10.88, 5.86], "O75": [2.4, 1.2, 1.7], "O76": [0.5, 7.11, 8.93], "O77": [2.4, 7.83, 7.04], "O78": [4.92, 2.62, 1.3], "O79": [9.18, 8.35, 8.1], "O80": [8.06, 9.93, 10.06], "O81": [2.54, 0.83, 6.97], "O82": [7.84, 6.34, 3.25], "O83": [6.92, 0.94, 11.19], "O84": [3.41, 8.65, 3.8], "O85": [6.45, 0.52, 8.38], "O86": [5.79, 3.03, 6.52], "O87": [11.96, 4.01, 9.31], "O88": [1.6, 2.62, 10.98], "O89": [6.64, 9.19, 7.42], "O90": [9.86, 2.6, 12.53], "O91": [7.56, -0.02, 5.32], "O92": [5.54, 5.1, 8.67], "O93": [6.94, 5.09, 11.51], "O94": [2.67, 5.9, 4.26], "O95": [6.22, 9.33, 3.75], "O96": [4.9, 6.7, 2.41], "O97": [0.39, 9.89, 7.0], "O98": [1.85, 9.47, 9.71], "O99": [3.58, 5.05, -0.03], "O100": [11.72, 0.84, 9.28], "O101": [1.25, 4.02, 1.84], "O102": [11.96, 10.05, 2.72], "O103": [3.56, 4.73, 6.75], "O104": [7.18, 3.36, 3.02], "Zn105": [11.21, 4.38, 7.81]}}, "gap_in_hse06_ev": 5.29, "gap_in_r2scan_ev": 4.23, "levels": [{"charges": "0/−1", "above_valence_edge_in_hse06_ev": 0.96, "below_conduction_edge_in_hse06_ev": 4.33, "above_valence_edge_in_r2scan_ev": 0.46, "notes_on_hse06": ["Here the spin changes on the atoms beside the Zn, and hardly on the Zn itself."]}], "vertical_levels": [{"from_charge": "0", "to_charge": "−1", "above_valence_edge_in_hse06_ev": 2.28, "below_conduction_edge_in_hse06_ev": 3.02}, {"from_charge": "−1", "to_charge": "0", "above_valence_edge_in_hse06_ev": 0.0, "below_conduction_edge_in_hse06_ev": 5.29}], "states_in_hse06": [{"charge": "0", "unpaired_electrons": 1, "carriers": "on or beside the defect", "lowest_of_the_charges_tried_at_fermi_levels": "below 0.96 eV", "formation_energy_in_r2scan_ev": 6.08, "bonds_of_the_added_Zn": "O at 1.85, O at 1.91, O at 1.92, O at 1.96 Å", "atoms_with_most_spin": [{"atom": "O45", "spin": 0.49, "from_the_added_atom_angstrom": 2.0, "bonds": "Zn at 1.96, La at 2.40, La at 2.69, La at 2.74, La at 2.81 Å"}, {"atom": "O87", "spin": 0.42, "from_the_added_atom_angstrom": 1.9, "bonds": "Zn at 1.85, La at 2.46, La at 2.46, La at 2.83 Å"}], "unpaired_electrons_tried_in_either_method": [1], "starts": {"HSE06": 3, "r²SCAN": 9}, "largest_force_ev_per_angstrom": 0.02, "relaxed_positions_of_atoms_that_moved_over_0.15_angstrom": {"La23": [10.96, 3.5, 4.73], "La24": [10.22, 2.49, 10.08], "O45": [10.56, 2.83, 7.43], "O48": [9.36, 5.24, -0.79], "O49": [0.6, 5.4, 5.82], "O51": [3.87, 0.08, 10.56], "O58": [9.81, 11.08, 0.26], "O60": [10.48, 8.1, 11.35], "O63": [9.81, 5.67, 7.85], "O76": [0.59, 6.81, 8.91], "O87": [12.26, 3.52, 9.17], "O88": [1.75, 2.72, 11.08], "O90": [9.84, 2.49, 12.43], "O98": [1.76, 9.3, 9.71], "Zn105": [11.35, 4.55, 7.92]}}, {"charge": "−1", "unpaired_electrons": 0, "lowest_of_the_charges_tried_at_fermi_levels": "above 0.96 eV", "formation_energy_in_r2scan_ev": 6.54, "correction_included_in_hse06_ev": 0.07, "bonds_of_the_added_Zn": "O at 1.87, O at 1.93, O at 1.97, O at 1.98 Å", "unpaired_electrons_tried_in_either_method": [0], "starts": {"HSE06": 1, "r²SCAN": 7}, "largest_force_ev_per_angstrom": 0.04, "relaxed_positions_of_atoms_that_moved_over_0.15_angstrom": {"Al11": [1.38, 2.41, 1.21], "La23": [10.92, 3.47, 4.77], "La24": [10.26, 2.57, 10.01], "La31": [2.45, 1.38, 9.28], "O45": [10.42, 2.77, 7.29], "O48": [9.35, 5.26, -0.77], "O49": [0.61, 5.38, 5.84], "O51": [3.89, 0.11, 10.56], "O58": [9.89, 11.02, 0.26], "O60": [10.46, 8.09, 11.37], "O75": [2.49, 1.18, 1.88], "O76": [0.59, 6.9, 8.95], "O87": [12.28, 3.64, 9.33], "O88": [1.96, 2.71, 11.15], "O90": [9.88, 2.47, 12.39], "O101": [1.32, 4.02, 1.99], "Zn105": [11.38, 4.39, 7.87]}}]}